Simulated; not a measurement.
{"material": "amorphous Al₀.₉Ge₀.₁O₁.₅₅ on SiGe₃", "family": "amorphous insulators on silicon, germanium and other cubic channels", "design": {"channel": "SiGe3", "host": "Al", "guest": "Ge", "share": 0.1, "nitrogen": 0}, "what": "one periodic stack of amorphous Al₀.₉Ge₀.₁O₁.₅₅ and SiGe₃(001), with two interfaces", "formula": "Al52Ge70O106Si24", "method": "A stack is periodic, with two abrupt interfaces on SiGe₃(001), and has no native oxide, interlayer, hydrogen or fixed charge. The insulator has just enough extra anions to take the electrons of the faces' cut bonds. The channel is an unstrained, ordered cell of eight atoms, and not a random alloy. The insulator was melted and quenched between the faces by the learned potential PET-MAD, with every mass set to 25 u, under restraints that keep the channel whole, its back bonds free of anions, the anions apart and the film unpolarised. Then r²SCAN relaxed it for up to about eight steps at one k-point, with the channel's inner planes held, and lined up the two sides by the potentials at their atoms. The insulator's edges are medians over 6 cells of the glass alone, which PET-MAD quenched and r²SCAN relaxed. They are from PBE0 with 1/ε∞ of exact exchange, in one snapshot of PET-MAD's zero-point and 300 K vibrations. The channel's edges are HSE06's at r²SCAN's lattice, with the valence edge raised as spin–orbit coupling raises r²SCAN's. The code is our DFT code, but for the channel's lattice and spin–orbit shift and the glass's ε∞, which are VASP's.", "check_against_measurements": {"summary": "This method failed its check, against internal photoemission from one group on 12 channels and photoemission from seven groups on silicon. Between channels, a change in the insulator's conduction edge over the channel's valence edge was 0.68 eV off (root mean square), where 0.5 was allowed and predicting no change gives 0.70. A change of insulator was 0.69 eV off for electrons, against 0.64, and 0.87 for holes, against 0.92. Without silica, both were about twice as far off as predicting no change. Against internal photoemission, the conduction edges of insulators other than silica lay 0.5 eV too low on silicon, on average, and 0.5 eV too high on germanium. Barriers for holes were 0.7 eV too high on average, and Al₂O₃'s and HfO₂'s on silicon 0.9 to 2.3 eV too high. Nine of the alloy channels weren't compared, SiGe among them. The channel's gap, which the barrier for electrons subtracts, is unchecked, as are the density, the permittivity and the bonds.", "properties": {}}, "caveats": ["The potential feels no long-range field, and it sets where the ions near the interface end up, and so the interface's dipole. Melting eight pairs again in r²SCAN moved their mean barriers by up to 0.7 eV, and the standard errors leave that out.", "A stack has a gap if r²SCAN gives it over 0.3 eV at its one k-point. The others are averaged in, and the mean is unsound if they are the majority.", "By our own rule, a cell is partly crystallised if its cations' strongest Bragg peak is over half a perfect crystal's. Glassy ones have 0.15 to 0.4 of it, and some lie between.", "The hybrid's gaps of these glasses can miss those of real films by about 2 eV either way. Silica's is 9.9 eV against a measured 8.9 (Afanas'ev and Stesmans, 2000)."], "this_stack": {"electron_barrier_ev": 2.594, "hole_barrier_ev": 3.598, "r2scan_gap_at_one_k_point_ev": 0.043}, "mean_of_all_stacks": {"electron_barrier_ev": 2.319, "hole_barrier_ev": 3.873, "percent_with_a_gap": 70.0}, "partly_crystallised": false, "strongest_bragg_peak_of_the_cations": 0.261, "mean_atom_of_the_channel_faces": {"bonds_to_insulator_anions": 2.062, "bonds_to_insulator_cations": 0.062, "bonds_along_the_face": 0.0, "share_with_under_four_bonds": 0.0}, "largest_force_left_ev_angstrom": 0.109, "quench_ps": 14.1, "structure_from_learned_potential": {"lattice_angstrom": [[11.229, 0.0, 0.0], [0.0, 11.229, 0.0], [0.0, 0.0, 32.596]], "sites_fractional": [["Ge", 0.9824, 0.9799, 0.424], ["Ge", 0.2652, 0.2548, 0.4411], ["Ge", 0.0146, 0.4743, 0.439], ["Ge", 0.2702, 0.7822, 0.4295], ["Ge", 0.4895, 0.9833, 0.431], ["Ge", 0.7862, 0.2732, 0.4323], ["Ge", 0.4681, 0.474, 0.432], ["Ge", 0.767, 0.78, 0.4303], ["Ge", 0.373, 0.1223, 0.3877], ["Ge", 0.3729, 0.6262, 0.3885], ["Ge", 0.8731, 0.1276, 0.3845], ["Ge", 0.8826, 0.6182, 0.3948], ["Si", 0.1354, 0.3683, 0.3886], ["Si", 0.1297, 0.8777, 0.3834], ["Si", 0.6267, 0.374, 0.3913], ["Si", 0.629, 0.8806, 0.3848], ["Si", 0.2506, 0.0025, 0.3437], ["Si", 0.249, 0.4993, 0.3461], ["Si", 0.7484, 0.0029, 0.3435], ["Si", 0.7501, 0.5006, 0.3487], ["Ge", 0.0057, 0.2534, 0.3449], ["Ge", 0.0003, 0.7447, 0.3465], ["Ge", 0.5038, 0.2501, 0.3465], ["Ge", 0.5032, 0.7502, 0.3455], ["Ge", 0.1264, 0.1236, 0.3014], ["Ge", 0.3736, 0.3764, 0.3014], ["Ge", 0.1264, 0.6236, 0.3014], ["Ge", 0.3736, 0.8764, 0.3014], ["Ge", 0.6264, 0.1236, 0.3014], ["Ge", 0.8736, 0.3764, 0.3014], ["Ge", 0.6264, 0.6236, 0.3014], ["Ge", 0.8736, 0.8764, 0.3014], ["Ge", 0.0014, 0.9986, 0.2574], ["Ge", 0.2486, 0.2514, 0.2574], ["Ge", 0.0014, 0.4986, 0.2574], ["Ge", 0.2486, 0.7514, 0.2574], ["Ge", 0.5014, 0.9986, 0.2574], ["Ge", 0.7486, 0.2514, 0.2574], ["Ge", 0.5014, 0.4986, 0.2574], ["Ge", 0.7486, 0.7514, 0.2574], ["Ge", 0.3736, 0.1236, 0.2144], ["Ge", 0.3736, 0.6236, 0.2144], ["Ge", 0.8736, 0.1236, 0.2144], ["Ge", 0.8736, 0.6236, 0.2144], ["Si", 0.1264, 0.3764, 0.2143], ["Si", 0.1264, 0.8764, 0.2143], ["Si", 0.6264, 0.3764, 0.2143], ["Si", 0.6264, 0.8764, 0.2143], ["Si", 0.2486, 0.9986, 0.1723], ["Si", 0.2486, 0.4986, 0.1723], ["Si", 0.7486, 0.9986, 0.1723], ["Si", 0.7486, 0.4986, 0.1723], ["Ge", 0.0014, 0.2514, 0.1722], ["Ge", 0.0014, 0.7514, 0.1722], ["Ge", 0.5014, 0.2514, 0.1722], ["Ge", 0.5014, 0.7514, 0.1722], ["Ge", 0.1264, 0.1236, 0.1292], ["Ge", 0.3736, 0.3764, 0.1292], ["Ge", 0.1264, 0.6236, 0.1292], ["Ge", 0.3736, 0.8764, 0.1292], ["Ge", 0.6264, 0.1236, 0.1292], ["Ge", 0.8736, 0.3764, 0.1292], ["Ge", 0.6264, 0.6236, 0.1292], ["Ge", 0.8736, 0.8764, 0.1292], ["Ge", 0.0046, 0.9981, 0.0845], ["Ge", 0.2517, 0.2465, 0.0858], ["Ge", 0.0008, 0.5047, 0.0862], ["Ge", 0.2478, 0.751, 0.0821], ["Ge", 0.5013, 0.0033, 0.0845], ["Ge", 0.7439, 0.2526, 0.0848], ["Ge", 0.4981, 0.5054, 0.0845], ["Ge", 0.7456, 0.7543, 0.0851], ["Ge", 0.3763, 0.127, 0.0402], ["Ge", 0.3762, 0.626, 0.038], ["Ge", 0.872, 0.1217, 0.0447], ["Ge", 0.8734, 0.6296, 0.0434], ["Si", 0.1342, 0.3827, 0.0479], ["Si", 0.1282, 0.8814, 0.0382], ["Si", 0.6232, 0.3846, 0.0428], ["Si", 0.6294, 0.8847, 0.0423], ["Si", 0.28, 0.9804, 0.9975], ["Si", 0.2579, 0.4823, 0.0001], ["Si", 0.7686, 0.9891, 0.9998], ["Si", 0.7687, 0.4876, 0.0035], ["Ge", 0.9873, 0.2749, 0.0096], ["Ge", 0.972, 0.7757, 0.9971], ["Ge", 0.4761, 0.2849, 0.9985], ["Ge", 0.4961, 0.7747, 0.9969], ["O", 0.8185, 0.4722, 0.6695], ["O", 0.7792, 0.7168, 0.8172], ["O", 0.563, 0.6197, 0.8029], ["Al", 0.5818, 0.8657, 0.641], ["O", 0.5769, 0.87, 0.538], ["Al", 0.188, 0.4115, 0.5179], ["O", 0.0719, 0.9571, 0.9055], ["Ge", 0.1672, 0.3128, 0.7719], ["O", 0.3682, 0.8705, 0.99], ["Al", 0.6124, 0.3303, 0.5899], ["Al", 0.6699, 0.7321, 0.5256], ["O", 0.6882, 0.7127, 0.6351], ["O", 0.357, 0.3873, 0.9849], ["Al", 0.5742, 0.5385, 0.7578], ["O", 0.0822, 0.1702, 0.6191], ["Al", 0.7884, 0.4667, 0.7238], ["O", 0.1072, 0.8646, 0.7061], ["O", 0.5216, 0.5151, 0.4791], ["O", 0.0607, 0.7217, 0.5474], ["O", 0.3848, 0.8751, 0.4496], ["O", 0.1933, 0.7335, 0.4719], ["Ge", 0.8882, 0.4229, 0.8025], ["O", 0.1362, 0.9054, 0.6061], ["O", 0.5863, 0.8579, 0.6944], ["O", 0.6247, 0.8961, 0.7713], ["O", 0.1676, 0.4884, 0.8868], ["O", 0.885, 0.8758, 0.4476], ["O", 0.3108, 0.9429, 0.877], ["O", 0.9098, 0.561, 0.5828], ["Al", 0.7701, 0.2944, 0.8713], ["Al", 0.2869, 0.1223, 0.7265], ["O", 0.7365, 0.0641, 0.6979], ["O", 0.9306, 0.2747, 0.8815], ["O", 0.7162, 0.07, 0.965], ["O", 0.091, 0.403, 0.647], ["Al", 0.8279, 0.332, 0.6448], ["Al", 0.0512, 0.8076, 0.9012], ["O", 0.0539, 0.0481, 0.4643], ["O", 0.9387, 0.5042, 0.9211], ["O", 0.094, 0.389, 0.5618], ["Al", 0.2968, 0.5989, 0.7756], ["O", 0.995, 0.9275, 0.7832], ["O", 0.9342, 0.4849, 0.7408], ["Al", 0.583, 0.0205, 0.5248], ["O", 0.5627, 0.8209, 0.8626], ["O", 0.7277, 0.5573, 0.9637], ["Al", 0.8009, 0.8052, 0.6123], ["O", 0.6919, 0.0999, 0.5508], ["O", 0.873, 0.3869, 0.9952], ["Al", 0.2011, 0.5184, 0.6531], ["O", 0.7398, 0.2457, 0.8193], ["O", 0.2696, 0.5901, 0.8283], ["O", 0.2887, 0.5497, 0.528], ["O", 0.4774, 0.2528, 0.6076], ["Al", 0.2443, 0.9496, 0.5685], ["O", 0.9098, 0.3513, 0.6003], ["Al", 0.5498, 0.7025, 0.9014], ["Al", 0.0841, 0.259, 0.6729], ["O", 0.7627, 0.1945, 0.4764], ["Al", 0.7711, 0.5164, 0.9123], ["Al", 0.5092, 0.015, 0.7756], ["O", 0.567, 0.7608, 0.9508], ["O", 0.0045, 0.0913, 0.8327], ["O", 0.3536, 0.162, 0.4732], ["O", 0.0025, 0.7004, 0.7638], ["Al", 0.0303, 0.4788, 0.6022], ["O", 0.9861, 0.5551, 0.8283], ["O", 0.3746, 0.2524, 0.7135], ["O", 0.1615, 0.4979, 0.7738], ["O", 0.772, 0.5924, 0.5265], ["Al", 0.7817, 0.479, 0.5652], ["O", 0.1249, 0.3273, 0.7214], ["Al", 0.9289, 0.9526, 0.8334], ["Al", 0.0199, 0.257, 0.58], ["O", 0.7753, 0.4552, 0.8532], ["Ge", 0.7031, 0.9126, 0.7217], ["Ge", 0.2454, 0.7758, 0.702], ["O", 0.3849, 0.0204, 0.7463], ["O", 0.1532, 0.2711, 0.4862], ["O", 0.5257, 0.6623, 0.5431], ["Al", 0.1638, 0.0431, 0.6367], ["Ge", 0.2101, 0.0305, 0.9037], ["O", 0.5376, 0.2463, 0.9527], ["Al", 0.6945, 0.567, 0.6542], ["O", 0.2997, 0.8107, 0.5479], ["O", 0.1662, 0.5427, 0.9694], ["O", 0.5529, 0.3742, 0.7672], ["Al", 0.7873, 0.2011, 0.5284], ["O", 0.4074, 0.5208, 0.7447], ["Al", 0.0404, 0.0776, 0.7792], ["Al", 0.4461, 0.0998, 0.6046], ["O", 0.196, 0.0696, 0.5353], ["O", 0.3011, 0.0457, 0.6095], ["O", 0.6806, 0.1623, 0.8832], ["Al", 0.3757, 0.3678, 0.5914], ["Al", 0.3278, 0.1634, 0.5253], ["O", 0.4434, 0.0757, 0.5492], ["Al", 0.0785, 0.1381, 0.5046], ["Al", 0.4552, 0.5321, 0.5267], ["Al", 0.6697, 0.2725, 0.7723], ["O", 0.6809, 0.4686, 0.6098], ["O", 0.1035, 0.33, 0.8224], ["O", 0.1861, 0.1714, 0.8848], ["O", 0.7989, 0.7891, 0.5576], ["Al", 0.6087, 0.1242, 0.9301], ["O", 0.6181, 0.1275, 0.7729], ["O", 0.7401, 0.4958, 0.7783], ["O", 0.461, 0.8241, 0.6124], ["O", 0.7696, 0.9679, 0.8331], ["O", 0.9554, 0.1819, 0.5372], ["O", 0.1831, 0.1174, 0.6842], ["O", 0.4164, 0.6304, 0.9007], ["Al", 0.0814, 0.5738, 0.925], ["O", 0.5225, 0.0266, 0.8305], ["O", 0.4971, 0.4253, 0.5627], ["O", 0.6737, 0.617, 0.8855], ["O", 0.9221, 0.2371, 0.6747], ["O", 0.0863, 0.5039, 0.4859], ["O", 0.728, 0.3362, 0.5495], ["O", 0.1609, 0.7008, 0.8987], ["O", 0.895, 0.3755, 0.4513], ["Al", 0.1355, 0.4922, 0.8328], ["O", 0.2999, 0.305, 0.5476], ["Al", 0.8388, 0.1783, 0.7153], ["O", 0.5712, 0.0333, 0.4719], ["Al", 0.9878, 0.8391, 0.7381], ["O", 0.6474, 0.5488, 0.7083], ["Al", 0.205, 0.6914, 0.5223], ["O", 0.8644, 0.8891, 0.9862], ["O", 0.9414, 0.774, 0.6269], ["Al", 0.938, 0.6985, 0.8143], ["O", 0.5422, 0.0355, 0.6388], ["O", 0.6832, 0.754, 0.473], ["Ge", 0.4072, 0.3595, 0.7487], ["O", 0.9688, 0.8087, 0.8536], ["O", 0.1304, 0.608, 0.6142], ["O", 0.839, 0.8468, 0.7229], ["O", 0.1786, 0.1457, 0.7689], ["O", 0.3152, 0.331, 0.7902], ["O", 0.7533, 0.306, 0.7283], ["O", 0.2703, 0.7353, 0.7548], ["Al", 0.693, 0.5799, 0.8302], ["Al", 0.0751, 0.7553, 0.6044], ["O", 0.9295, 0.1428, 0.7534], ["O", 0.9959, 0.7273, 0.9457], ["O", 0.7091, 0.2343, 0.6305], ["O", 0.0219, 0.257, 0.9582], ["Al", 0.458, 0.7928, 0.5617], ["Al", 0.2806, 0.6101, 0.8814], ["Al", 0.6696, 0.101, 0.8319], ["Al", 0.69, 0.0809, 0.6433], ["Al", 0.6725, 0.8374, 0.8217], ["Al", 0.9201, 0.3462, 0.9312], ["O", 0.5102, 0.0145, 0.9193], ["O", 0.2382, 0.0489, 0.9574], ["O", 0.1612, 0.5993, 0.6976], ["O", 0.7624, 0.3577, 0.9219], ["Al", 0.4668, 0.9506, 0.8749], ["O", 0.3242, 0.4511, 0.6316], ["Al", 0.9035, 0.6756, 0.5459], ["O", 0.3357, 0.3964, 0.4492], ["Al", 0.0596, 0.216, 0.8598], ["Al", 0.0619, 0.5682, 0.7382], ["O", 0.7311, 0.9363, 0.6273]]}, "structure_after_r2scan": {"lattice_angstrom": [[11.229, 0.0, 0.0], [0.0, 11.229, 0.0], [0.0, 0.0, 32.596]], "sites_fractional": [["Ge", 0.9774, 0.9777, 0.4233], ["Ge", 0.2608, 0.2501, 0.4417], ["Ge", 0.0087, 0.471, 0.4388], ["Ge", 0.2635, 0.7774, 0.4289], ["Ge", 0.4836, 0.9778, 0.4311], ["Ge", 0.778, 0.2712, 0.4313], ["Ge", 0.4652, 0.4712, 0.4311], ["Ge", 0.7616, 0.7792, 0.4303], ["Ge", 0.3716, 0.1187, 0.3861], ["Ge", 0.3703, 0.6247, 0.3888], ["Ge", 0.8682, 0.1261, 0.3846], ["Ge", 0.8798, 0.6189, 0.3933], ["Si", 0.1306, 0.3678, 0.387], ["Si", 0.1255, 0.8761, 0.384], ["Si", 0.6231, 0.3739, 0.3911], ["Si", 0.6241, 0.879, 0.3838], ["Si", 0.2467, 0.9995, 0.3435], ["Si", 0.2481, 0.4985, 0.3457], ["Si", 0.7463, 0.001, 0.3432], ["Si", 0.7485, 0.499, 0.3482], ["Ge", 0.0024, 0.2497, 0.3447], ["Ge", 0.9993, 0.7446, 0.3458], ["Ge", 0.5022, 0.2501, 0.3461], ["Ge", 0.4996, 0.7479, 0.345], ["Ge", 0.1264, 0.1236, 0.3014], ["Ge", 0.3736, 0.3764, 0.3014], ["Ge", 0.1264, 0.6236, 0.3014], ["Ge", 0.3736, 0.8764, 0.3014], ["Ge", 0.6264, 0.1236, 0.3014], ["Ge", 0.8736, 0.3764, 0.3014], ["Ge", 0.6264, 0.6236, 0.3014], ["Ge", 0.8736, 0.8764, 0.3014], ["Ge", 0.0014, 0.9986, 0.2574], ["Ge", 0.2486, 0.2514, 0.2574], ["Ge", 0.0014, 0.4986, 0.2574], ["Ge", 0.2486, 0.7514, 0.2574], ["Ge", 0.5014, 0.9986, 0.2574], ["Ge", 0.7486, 0.2514, 0.2574], ["Ge", 0.5014, 0.4986, 0.2574], ["Ge", 0.7486, 0.7514, 0.2574], ["Ge", 0.3736, 0.1236, 0.2144], ["Ge", 0.3736, 0.6236, 0.2144], ["Ge", 0.8736, 0.1236, 0.2144], ["Ge", 0.8736, 0.6236, 0.2144], ["Si", 0.1264, 0.3764, 0.2143], ["Si", 0.1264, 0.8764, 0.2143], ["Si", 0.6264, 0.3764, 0.2143], ["Si", 0.6264, 0.8764, 0.2143], ["Si", 0.2486, 0.9986, 0.1723], ["Si", 0.2486, 0.4986, 0.1723], ["Si", 0.7486, 0.9986, 0.1723], ["Si", 0.7486, 0.4986, 0.1723], ["Ge", 0.0014, 0.2514, 0.1722], ["Ge", 0.0014, 0.7514, 0.1722], ["Ge", 0.5014, 0.2514, 0.1722], ["Ge", 0.5014, 0.7514, 0.1722], ["Ge", 0.1264, 0.1236, 0.1292], ["Ge", 0.3736, 0.3764, 0.1292], ["Ge", 0.1264, 0.6236, 0.1292], ["Ge", 0.3736, 0.8764, 0.1292], ["Ge", 0.6264, 0.1236, 0.1292], ["Ge", 0.8736, 0.3764, 0.1292], ["Ge", 0.6264, 0.6236, 0.1292], ["Ge", 0.8736, 0.8764, 0.1292], ["Ge", 0.0042, 0.9978, 0.0848], ["Ge", 0.2506, 0.2471, 0.0861], ["Ge", 0.0003, 0.5042, 0.0862], ["Ge", 0.2477, 0.7508, 0.0824], ["Ge", 0.501, 0.0029, 0.0845], ["Ge", 0.7439, 0.2518, 0.085], ["Ge", 0.4978, 0.5042, 0.0845], ["Ge", 0.7461, 0.753, 0.0852], ["Ge", 0.3736, 0.126, 0.0404], ["Ge", 0.374, 0.6247, 0.038], ["Ge", 0.8714, 0.121, 0.0446], ["Ge", 0.8715, 0.6264, 0.0427], ["Si", 0.1318, 0.381, 0.0476], ["Si", 0.1269, 0.8798, 0.0384], ["Si", 0.6215, 0.3808, 0.0427], ["Si", 0.6289, 0.8826, 0.0425], ["Si", 0.2785, 0.9779, 0.9979], ["Si", 0.2557, 0.4798, 0.0002], ["Si", 0.768, 0.9867, 0.0001], ["Si", 0.7671, 0.482, 0.0031], ["Ge", 0.9877, 0.2719, 0.0089], ["Ge", 0.9711, 0.7738, 0.9973], ["Ge", 0.474, 0.2822, 0.9978], ["Ge", 0.4951, 0.7736, 0.9972], ["O", 0.8111, 0.461, 0.6689], ["O", 0.7702, 0.7064, 0.8178], ["O", 0.552, 0.6032, 0.8021], ["Al", 0.5712, 0.8559, 0.6412], ["O", 0.5672, 0.8615, 0.5368], ["Al", 0.178, 0.406, 0.5187], ["O", 0.0708, 0.9493, 0.9072], ["Ge", 0.1597, 0.3016, 0.7715], ["O", 0.3685, 0.8697, 0.9898], ["Al", 0.6029, 0.3227, 0.59], ["Al", 0.6612, 0.7227, 0.525], ["O", 0.6802, 0.7025, 0.6347], ["O", 0.3558, 0.3855, 0.985], ["Al", 0.5655, 0.5255, 0.7565], ["O", 0.0751, 0.1644, 0.6179], ["Al", 0.782, 0.4553, 0.7233], ["O", 0.0983, 0.8491, 0.7073], ["O", 0.5135, 0.5035, 0.4796], ["O", 0.0512, 0.7131, 0.5469], ["O", 0.3784, 0.8713, 0.4487], ["O", 0.1863, 0.7276, 0.4713], ["Ge", 0.8797, 0.4157, 0.8028], ["O", 0.1283, 0.8983, 0.6051], ["O", 0.5788, 0.8473, 0.6944], ["O", 0.6173, 0.8854, 0.7719], ["O", 0.1601, 0.477, 0.8876], ["O", 0.8783, 0.8749, 0.4471], ["O", 0.3069, 0.9354, 0.8775], ["O", 0.899, 0.5534, 0.5831], ["Al", 0.7643, 0.2857, 0.8712], ["Al", 0.2786, 0.11, 0.7257], ["O", 0.7291, 0.0526, 0.6976], ["O", 0.9247, 0.2672, 0.8814], ["O", 0.715, 0.0676, 0.9653], ["O", 0.0816, 0.3957, 0.6472], ["Al", 0.819, 0.3201, 0.6447], ["Al", 0.0483, 0.8007, 0.9013], ["O", 0.0518, 0.0454, 0.4631], ["O", 0.9316, 0.4986, 0.9207], ["O", 0.0833, 0.3841, 0.5619], ["Al", 0.2923, 0.5824, 0.7766], ["O", 0.9863, 0.9165, 0.7839], ["O", 0.9283, 0.4728, 0.74], ["Al", 0.5762, 0.0124, 0.5246], ["O", 0.556, 0.8113, 0.8626], ["O", 0.7229, 0.55, 0.9634], ["Al", 0.79, 0.797, 0.6118], ["O", 0.6877, 0.0894, 0.5494], ["O", 0.8706, 0.3814, 0.9936], ["Al", 0.1912, 0.5111, 0.6531], ["O", 0.7316, 0.238, 0.8189], ["O", 0.2677, 0.571, 0.8291], ["O", 0.2798, 0.5425, 0.5274], ["O", 0.4676, 0.2456, 0.6076], ["Al", 0.2354, 0.9424, 0.5672], ["O", 0.8995, 0.3427, 0.6001], ["Al", 0.5423, 0.6939, 0.9019], ["Al", 0.0759, 0.2499, 0.6728], ["O", 0.7578, 0.191, 0.4754], ["Al", 0.7637, 0.5088, 0.9121], ["Al", 0.5015, 0.0055, 0.776], ["O", 0.5636, 0.7535, 0.9509], ["O", 0.9983, 0.0816, 0.833], ["O", 0.352, 0.1616, 0.4735], ["O", 0.9922, 0.6894, 0.765], ["Al", 0.0187, 0.4717, 0.6029], ["O", 0.9806, 0.5463, 0.8288], ["O", 0.3663, 0.239, 0.7112], ["O", 0.1544, 0.4867, 0.7741], ["O", 0.7636, 0.5829, 0.5259], ["Al", 0.7719, 0.47, 0.5651], ["O", 0.1199, 0.3175, 0.7206], ["Al", 0.9211, 0.944, 0.834], ["Al", 0.0104, 0.2509, 0.5794], ["O", 0.7689, 0.4469, 0.8525], ["Ge", 0.6943, 0.9022, 0.7221], ["Ge", 0.2333, 0.7594, 0.7054], ["O", 0.3778, 0.0099, 0.7462], ["O", 0.1478, 0.2677, 0.4855], ["O", 0.5177, 0.654, 0.5424], ["Al", 0.156, 0.0375, 0.6349], ["Ge", 0.2077, 0.0245, 0.9045], ["O", 0.5304, 0.2385, 0.9518], ["Al", 0.6873, 0.557, 0.6539], ["O", 0.2912, 0.8038, 0.5469], ["O", 0.1639, 0.5387, 0.9689], ["O", 0.5461, 0.3614, 0.7644], ["Al", 0.7794, 0.1943, 0.5276], ["O", 0.3983, 0.5072, 0.7432], ["Al", 0.033, 0.0664, 0.7795], ["Al", 0.4379, 0.0926, 0.6044], ["O", 0.1903, 0.0634, 0.5337], ["O", 0.2925, 0.0394, 0.6078], ["O", 0.6764, 0.1537, 0.8831], ["Al", 0.3664, 0.3615, 0.5917], ["Al", 0.322, 0.1582, 0.5254], ["O", 0.4379, 0.0704, 0.5487], ["Al", 0.0721, 0.1339, 0.5038], ["Al", 0.4463, 0.5238, 0.5267], ["Al", 0.6632, 0.2612, 0.7714], ["O", 0.6712, 0.4599, 0.6096], ["O", 0.0967, 0.3187, 0.8221], ["O", 0.182, 0.1636, 0.8842], ["O", 0.7884, 0.78, 0.5569], ["Al", 0.6057, 0.1167, 0.9303], ["O", 0.6119, 0.1164, 0.7727], ["O", 0.7341, 0.4849, 0.7778], ["O", 0.452, 0.8121, 0.6121], ["O", 0.7626, 0.9594, 0.8331], ["O", 0.9486, 0.1771, 0.5359], ["O", 0.1733, 0.1055, 0.6833], ["O", 0.4081, 0.6235, 0.9022], ["Al", 0.0748, 0.5672, 0.9251], ["O", 0.5163, 0.0185, 0.8308], ["O", 0.4875, 0.4181, 0.563], ["O", 0.663, 0.6053, 0.8851], ["O", 0.9147, 0.2251, 0.6739], ["O", 0.0775, 0.4984, 0.486], ["O", 0.7178, 0.3275, 0.5493], ["O", 0.1537, 0.6905, 0.8966], ["O", 0.8873, 0.3749, 0.4489], ["Al", 0.1289, 0.4799, 0.8336], ["O", 0.2902, 0.299, 0.5478], ["Al", 0.8325, 0.166, 0.7148], ["O", 0.5661, 0.0274, 0.4716], ["Al", 0.9774, 0.8273, 0.7392], ["O", 0.6402, 0.5373, 0.7076], ["Al", 0.1958, 0.6841, 0.5216], ["O", 0.8636, 0.8869, 0.9859], ["O", 0.9316, 0.7696, 0.6257], ["Al", 0.9298, 0.6893, 0.8159], ["O", 0.5305, 0.0265, 0.6391], ["O", 0.6776, 0.7449, 0.4721], ["Ge", 0.3996, 0.3455, 0.7467], ["O", 0.9609, 0.8012, 0.8546], ["O", 0.1186, 0.6012, 0.6148], ["O", 0.83, 0.8353, 0.7229], ["O", 0.1702, 0.1342, 0.768], ["O", 0.3095, 0.3174, 0.7886], ["O", 0.748, 0.2942, 0.7276], ["O", 0.2622, 0.7214, 0.7577], ["Al", 0.6822, 0.5695, 0.8298], ["Al", 0.0654, 0.7486, 0.6038], ["O", 0.9228, 0.1285, 0.7526], ["O", 0.9944, 0.7214, 0.9462], ["O", 0.6988, 0.2243, 0.6303], ["O", 0.0189, 0.252, 0.9572], ["Al", 0.4496, 0.7839, 0.5612], ["Al", 0.2744, 0.5971, 0.8818], ["Al", 0.6626, 0.0931, 0.8319], ["Al", 0.6788, 0.0711, 0.6439], ["Al", 0.6664, 0.8297, 0.8225], ["Al", 0.9143, 0.3405, 0.9312], ["O", 0.5099, 0.0045, 0.9197], ["O", 0.2387, 0.0476, 0.9576], ["O", 0.152, 0.5927, 0.6982], ["O", 0.7563, 0.3502, 0.9216], ["Al", 0.4625, 0.9426, 0.8756], ["O", 0.3151, 0.4472, 0.6312], ["Al", 0.8934, 0.6667, 0.5459], ["O", 0.3284, 0.3941, 0.444], ["Al", 0.0534, 0.2063, 0.8603], ["Al", 0.0535, 0.5586, 0.7396], ["O", 0.7184, 0.9274, 0.6263]]}, "definitions": "The barrier for holes is the channel's valence edge less the insulator's, and that for electrons is the insulator's conduction edge less the channel's. By our own rule, the glass's valence edge passes over one filled level for every 20 anions, which in oxides usually puts it 0.2 to 0.7 eV under the highest, and with nitrogen can put it further. Its conduction edge passes over up to as many empty levels that are spread over fewer than ten atoms.", "run_times": ["r²SCAN and HSE06 on the channel's crystal in our DFT code (8 atoms): 227 s on 16 vCPUs (AMD EPYC).", "melt, quench and vibrations of the glass with PET-MAD, 6 runs (125 atoms): 2,701 to 3,593 s each on 4 vCPUs (AMD EPYC).", "r²SCAN relaxation of the glass in our DFT code, 6 runs (125 atoms): 142 to 636 s each on 16 vCPUs (AMD EPYC, Intel Xeon).", "levels of the glass in our DFT code, once with HSE06 and twice with dielectric-dependent PBE0, 6 runs (125 atoms): 190 to 408 s each on 16 vCPUs (AMD EPYC, Intel Xeon).", "melt and quench of the insulator on the channel with PET-MAD, 10 runs (252 atoms): 618 to 1,650 s each on 16 vCPUs (AMD EPYC, Intel Xeon).", "r²SCAN relaxation of the stack in our DFT code, 10 runs (252 atoms): 193 to 648 s each on 16 vCPUs (AMD EPYC, Intel Xeon)."]}